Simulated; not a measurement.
{"formula": "LiTlRuBr6", "space_group": "P312", "property": "magnetic ground state among collinear orders", "method": {"name": "r²SCAN+rVV10", "program": "dft", "known_error": "On insulators without a U in our tests, it told rightly whether a magnet has a net moment or is an antiferromagnet in 124 of 135, missed measured ordered moments by 0.4 μB on average, and gave an order to 9 of 22 that really have none. Its competing phases and elements may have used any of our builds. Put on one zero, their energies agreed within 0.13 meV per atom in nine of ten, but about one magnetic run in fifty ended in another state."}, "notes": ["The moments are spins alone, and a site's is that within a sphere whose radius is about 0.4 of its atom's shortest bond. That holds only a third to three quarters of a 4d or 5d ion's spin.", "The values with spin–orbit coupling rest on a further run, with no atom moved and the spins started along c. All the others leave it out.", "Without a U, the gap in r²SCAN+rVV10 of a compound with moments on an open d shell can be several times too narrow.", "The magnetic orders were compared without spin–orbit coupling, which is strong on Ru, and can change which is lowest."], "caution": "Some of these results are doubtful; see the notes after them.", "values": {"magnetic_order": "antiferromagnetic", "kind_of_order_is_decided_in_this_method": true, "net_moment_μB_per_formula_unit": 0.0, "site_moments_μB": {"Ru": [1.3, -1.3], "Br": [0.04, -0.04]}, "with_spin_orbit": {"sizes_of_spin_moments_μB": {"Ru": 1.27}}, "without_it_on_the_same_k_points": {"sizes_of_spin_moments_μB": {"Ru": 1.3}}, "list_of_orders": [{"order": "the ground state's order (spins opposed in none of the Ru–Ru pairs at 6.73 Å and all at 6.83 Å)", "energy_meV_per_magnetic_atom": -13.2}, {"order": "spins opposed in 2/3 of the Ru–Ru pairs at 6.73 Å and all at 6.83 Å", "energy_meV_per_magnetic_atom": -4.5}, {"order": "parallel spins", "energy_meV_per_magnetic_atom": 0}, {"order": "spins opposed in 2/3 of the Ru–Ru pairs at 6.73 Å and none at 6.83 Å", "energy_meV_per_magnetic_atom": 1.0}]}, "structure": {"cell": {"a": 6.729, "c": 6.768}, "sites": [["Li", "1a", 0, 0, 0], ["Tl", "1d", "1/3", "2/3", 0.5], ["Ru", "1e", "2/3", "1/3", 0], ["Br", "6l", 0.3522, 0.0501, 0.7841]], "relaxed_in": "r²SCAN+rVV10", "starting_structure": "a calculated one from the Alexandria database"}, "ground_state": {"method": "r²SCAN+rVV10", "program": "dft", "energy_above_hull_meV_per_atom": 55}, "notes_on_the_results": {"notes": ["By their coarse meshes of k-points, the list's energies can be several meV off.", "Spins are parallel out to 6.73 Å, and opposed in all of the Ru–Ru pairs at 6.77 Å and in all at 9.54 Å. The spins form alternating (001) layers, 6.8 Å apart. With its spins parallel, the net moment is 2.00 μB per formula unit, which counts the spin outside the spheres too.", "This is the lowest state found from five collinear starts. The list's distances and energies, per Ru, are from rougher runs with fewer k-points, on the structure relaxed from parallel spins. With the two compared states relaxed and with the full k-points, this state lies 14.2 meV per Ru below parallel spins. The list leaves out the state without moments, which lies at +443."]}}